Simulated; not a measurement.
{"formula": "Li2O2", "space_group": "P6_3/mmc", "property": "point defect", "of": {"defect": "Cl on O's site"}, "method": {"name": "HSE06 supercell at one k-point, with the atoms held where r²SCAN left them after a search in PBEsol, and corrected for its size", "program": "VASP 6.6.1, with our DFT code for the band gap and the permittivities, and pydefect 0.10.1 for the correction", "known_error": "Twenty donors' levels were 0.13 eV from measured ones on average, but the eight deeper than 0.1 eV were 0.3 off and the worst 1.2."}, "notes": ["Charges from +1 to −1 were calculated, in a supercell of 96 atoms whose images lie 9.8 Å apart. There, at one k-point, VASP relaxed eight defect structures with PBEsol, and then, with r²SCAN, the best at each charge that the defect held. A relaxation stops, often at its first step in the second functional, once it is predicted to gain under 4 meV more in the first or 8 meV in the second, and that gain is counted. One that runs out of steps may have up to 50 meV left. The size correction (after Kumagai and Oba) uses a static permittivity of 7.2 to 11.5 by axis.", "Only the nearest neighbours are listed, so longer bonds may be left out.", "The remaining notes are on the crystal's structure and ground state.", "The gap in r²SCAN is typically 20 to 30% too narrow, by our tests."], "caution": "Some of these results are doubtful; see the notes after them.", "values": {"host_band_gap_eV": 4.44, "stable_charges": [1, 0, -1], "transition_levels": [{"charges": "+1/0", "above_valence_band_eV": 0.98, "below_conduction_band_eV": 3.46}, {"charges": "0/-1", "above_valence_band_eV": 2.16, "below_conduction_band_eV": 2.28}]}, "structure": {"cell": {"a": 3.112, "c": 7.595}, "sites": [["Li", "2a", 0, 0, 0], ["Li", "2c", "1/3", "2/3", 0.25], ["O", "4f", "1/3", "2/3", 0.6494]], "relaxed_in": "r²SCAN", "starting_structure": "a calculated one from the Materials Project"}, "ground_state": {"method": "r²SCAN", "program": "our DFT code", "energy_above_hull_meV_per_atom": 0, "magnetic_order": "none"}, "notes_on_the_results": {"notes": ["VASP then ran HSE06 on three of the defect's structures and on the perfect cell, with the atoms held. Those are the states that were stable in r²SCAN or might become so, and the hybrid hasn't tested any other charge. The valence-band top is the perfect cell's highest level, moved by r²SCAN's step from its k-point to the true top, and the gap of 4.4 eV is HSE06's by our DFT code.", "As the Fermi level rises through the gap, the defect's charge goes from +1 to 0, then −1. (+1/0) lies 0.98 eV above the valence-band top and 3.46 eV below the conduction-band bottom. (0/−1) lies 2.16 eV above the valence-band top and 2.28 eV below the conduction-band bottom.", "Counting from the valence-band top, the study from r²SCAN's energies, in the same gap, has (+1/0) at 0.87 eV; (0/−1) at 2.25 eV.", "At a charge of +1, it has 1 O at 1.69 Å, where O had 1 O at 1.53 Å. At a charge of 0, with one unpaired electron and 71% of the atoms' spin on one O, it has 7 Li at 2.22 to 2.67 Å and 1 O at 2.30 Å, where O had 1 O at 1.53 Å and 6 Li at 1.95 to 2.12 Å, and lies 0.3 Å off the site. At a charge of −1, it has 7 Li at 2.17 to 2.43 Å and 1 O at 2.61 Å, where O had 1 O at 1.53 Å and 6 Li at 1.95 to 2.12 Å, and lies 0.5 Å off the site.", "In the study in r²SCAN, the last hole at a charge of +1 is bound hardly more deeply, if at all, than one that traps itself in the perfect crystal, which gains 0.83 eV with its self-interaction avoided. So it may belong or pass to the host, and that charge may not be stable. HSE06 often makes so wide a gap too narrow, by a few tenths of an eV or, in the widest, by over 2 eV, so levels may lie further from one edge or both than is given, and one just inside the true gap may be missed."]}, "run_times": {"this_property": ["Our DFT code, r²SCAN single point (8 atoms, 192 k-points): 2 s on 4 vCPUs (AMD EPYC).", "Our DFT code, HSE06 single point with band energies (8 atoms, 192 k-points, bands at 1 k-point): 17 s on 16 vCPUs (AMD EPYC).", "Our DFT code, r²SCAN single point with band energies (8 atoms, 324 k-points, bands at 4 k-points): 4 s on 4 vCPUs (AMD EPYC).", "Our DFT code, r²SCAN DFPT Γ-point phonons, permittivity and Born charges with their ground state (8 atoms, 324 k-points, 400-point k-mesh for the field's response in a reduced basis): 61 s on 16 vCPUs (Intel Xeon).", "pydefect, finite-size charge corrections, 9 runs: 2 to 3 s each on 4 vCPUs (AMD EPYC), summing to 25 s.", "Its runs, timed or not, include those on the perfect crystal, and the semilocal search for the defect's structures."]}}